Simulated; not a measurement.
{"formula": "Cs3Cd2SnF9", "space_group": "P-3m1", "property": "effective masses", "method": {"name": "r²SCAN without spin–orbit coupling or phonons, as the bare bands' conductivity masses, averaged over each edge's carriers at 300 K", "program": "The DFT code and BoltzTraP2 26.3.1", "known_error": "In our tests against HSE06 with spin–orbit coupling, r²SCAN's mean masses were 8% off for the electrons of 12 semiconductors and 13% off for the holes of nine, which were mostly too light."}, "notes": ["A carrier's mass is the harmonic mean over directions.", "The distance to the next band is the least at one k-point, among the states within 0.1 eV of the edge.", "Spin–orbit coupling on its heavy atoms can change the masses markedly.", "The remaining notes are on the crystal's structure and ground state.", "The gap of a halide in r²SCAN is typically 25 to 35% too narrow, by our tests."], "values": {"electron_mass_mₑ": 0.53, "electron_density_of_states_mass_mₑ": 0.52, "effective_density_of_conduction_states_at_300_K_per_cm3": 9.5e+18, "conduction_bottom_at": "A", "distance_to_the_next_conduction_band_eV": 1.44, "hole_mass_mₑ": 1.6, "hole_masses_by_direction_mₑ": {"in the ab plane": 1.4, "along c": 2.4}, "hole_density_of_states_mass_mₑ": 2.6, "effective_density_of_valence_states_at_300_K_per_cm3": 1e+20, "valence_top_at": "H", "distance_to_the_next_valence_band_eV": 2.64}, "structure": {"cell": {"a": 6.445, "c": 7.91}, "sites": [["Cs", "1a", 0, 0, 0], ["Cs", "2d", "1/3", "2/3", 0.3297], ["Cd", "2d", "1/3", "2/3", 0.8412], ["Sn", "1b", 0, 0, 0.5], ["F", "3e", 0.5, 0, 0], ["F", "6i", 0.1716, 0.8284, 0.6749]], "relaxed_in": "r²SCAN", "starting_structure": "a calculated one from the Alexandria database"}, "ground_state": {"method": "r²SCAN", "program": "dft", "energy_above_hull_meV_per_atom": 44, "magnetic_order": "none"}, "run_times": {"this_property": ["r²SCAN single point with band energies (15 atoms, 36 k-points, bands at 31 k-points): 17 s on 4 vCPUs (Intel Xeon).", "r²SCAN single point with band energies, 4 runs (15 atoms, 36 k-points): from 6 s (bands at 105 k-points) to 24 s (bands at 320 k-points) on 16 vCPUs, summing to 47 s.", "BoltzTraP2, band interpolation and Boltzmann transport (15 atoms, 2 bands, 277 irreducible k-points): 4 s on 4 vCPUs (AMD EPYC).", "Together these used 14 vCPU-minutes."]}}